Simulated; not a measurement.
{"title": "A matched pair for the selective deposition of HfO₂: Hf(MeCp)₂Me(OMe), with no inhibitor, on Cu(111) and on chlorinated HfO₂", "precursor": "Hf(MeCp)₂Me(OMe) [methoxo(methyl)bis(methylcyclopentadienyl)hafnium]", "series": ["Selective deposition: each precursor, with no inhibitor, on two surfaces. The first is bare Cu(111), and the second is chlorinated monoclinic HfO₂(-111), with 2.3 terminal Cl and 6.9 bridging Cl per nm²", "Selective deposition: Hf(MeCp)₂Me(OMe) [methoxo(methyl)bis(methylcyclopentadienyl)hafnium], with no inhibitor, on two surfaces. The first is bare Cu(111), and the second is each member in turn"], "method": "Plane-wave PAW DFT, on periodic slabs. Learned potentials quenched any glass and proposed the poses and paths, and r²SCAN+rVV10 refined the lowest, so it gives the structures, bond lengths and charges. The other functionals' energies are single points on those structures, with hybrids only where the slab has a gap. A lower pose or path may exist, and only a few sorts of first reaction were searched.", "known_errors": "Such calculations failed our test of whether they predict a measured selectivity. A kinetic rule, which we fixed beforehand, turned their energies into a call of growth on one surface, on the other, or with no selectivity. It was right for 22 of 50 published cases (44%), where always saying “no selectivity” is right for 25. Of the 25 selective cases it got 6 and had 3 backwards, and it called 9 of the other 25 selective. Where all the functionals agreed it was right for 19 of 38. On 24 further cases it got 11, as does that same guess. This tests the slabs, the energies and that rule together, and says nothing of any one energy's accuracy. The simpler comparisons of rates that are given here weren't tested themselves, and neither they nor the methods' agreement should be read as a forecast of whether or where a film grows. Each surface is one small, ideal patch, which is taken to stay as it is. A rate is that of the most reactive site that was found, however scarce, so a face with few such sites can seem as reactive as one with many. Steps, grain boundaries, dirt, later reactions, the precursor's decomposition in the gas and the growth of nuclei are left out, so a ratio of first steps' rates isn't a film's selectivity. This method's transition states missed our check against measurements: r²SCAN+rVV10 put 18 of 19, mostly of small molecules on silicon and metals, lower against the gas than experiments do, and was off by 0.38 eV on average (76% of their mean size, or 3.7 decades in a rate at 250 °C), and rev-vdW-DF2 by 0.30 eV (59%). A second check judged r²SCAN+rVV10's mean errors by pass marks that we fixed beforehand. Its measurements are mostly of small molecules, and its desorptions mostly of weakly bound ones, near 200 K. The 55 free-energy barriers to desorption from metals were 22% off, mostly too high, which passes, but is no better than guessing one value for all (rev-vdW-DF2 was 30% off, mostly too low, and misses). Without Au and Ag r²SCAN+rVV10's error is 32%, which would miss. The 31 on bare oxides and graphite were 18% off, which passes (rev-vdW-DF2 was 29% off, and misses). The 20 prefactors of desorption were 1.5 decades off, mostly too high, which only just passes, but is no better than guessing one value for all. The 16 free-energy barriers to a first reaction on metals were 26% off, mostly too low, which misses (rev-vdW-DF2 was 26% off, mostly too low, and misses). The 14 free-energy barriers to a layer's decomposition on metals were 51% off, mostly too high, which misses, and is no better than guessing one value for all (rev-vdW-DF2 was 50% off, and misses). The worst was four times too high, in a perfect layer that left its fragments no free site, and 3 more layers gave no value. The 10 chances that a precursor reacts at a collision were 4.2 decades off, too high in 8, which misses, and is no better than guessing one value for all (rev-vdW-DF2 was 4.0 decades off, too high in 8, and misses). About half of those references are our estimates from the dose that saturates a face, whereas the calculation is for its best site. The 12 chances that H₂ or CH₄ reacts at a collision with a metal were 1.6 decades off, too high in 12, which passes (rev-vdW-DF2 was 1.0 decades off, too high in 10, and passes). The 43 full layers' densities were 27% off, which misses. On metals the outcome was right for 42 of 43 molecules that react on heating, and 18 of 27 that leave whole, which misses. Another 5 of its slowest cases hadn't ended. No rate was checked for a precursor of Mo, Ru or Hf, on a native oxide, or for any precursor on a layer.", "definitions": "Energies are electronic ones, in eV, with no zero-point term. A binding energy, a top and a reaction energy count from the surface and the molecule apart, and are negative where they lie lower. A reaction's top is its highest saddle, or what stands in for one, and its products may lie higher still. Its barrier is that top above the whole molecule's bound state, as it's given. No barrier was searched between that state and the gas or a path's start, so the desorption barrier is taken as the binding's size. A reaction's values are those of the site where its path was followed, and its product may lie lower at another. A table of the fastest reaction's rates takes each method's own fastest at each temperature. A star marks what is bound to the surface, and ·H a molecule or ligand that has taken up a hydrogen.", "rates": {"about": "Rates are by transition-state theory, from each named method's energies on r²SCAN+rVV10's structures, with a value for each temperature. The spread is the range of the methods' logarithms. rev-vdW-DF2 and optB88-vdW are close kin, so their agreement shows little. Gases are ideal, with their translation, rigid rotation, symmetry number and spin. Calculated vibrations are r²SCAN+rVV10's harmonic ones, of the whole molecule and of the surface's light atoms that it engages. A small imaginary one counts as real, and any under 50 cm⁻¹ is raised to that. Estimated vibrations come from a rule of ours, which turns a gas's rigid motions into soft vibrations and is fitted to calculated ones, so their prefactors are only typical ones. On 919 calculated states, most of them outside that fit, it misses the free energy's thermal part by 12% on average (about 13-fold in a rate at 280 °C), and by far more with bulky ligands, so it's shifted to match a like calculated state where there is one. Every site is taken to cover 0.2 nm², to match the calculated one, to ignore its neighbours and to trap each molecule that strikes it while it's empty. Desorption follows from that by detailed balance. “At once” marks a constant over kT/h, about 10¹³ s⁻¹, where this theory fails and no spread is given. A reaction's rate is how fast an unreacted site is converted for good, if that were its only reaction. A product can fall back until its by-product leaves, or until a further step uses it up, which is assumed to take a second. Only the time that a site spends unreacted is counted, so a rate can exceed that step's. An H atom that splits off an arriving molecule on a metal is assumed not to return. The rate includes the wait for a molecule, so it can't exceed the collisions, and methods that all reach that limit may still differ on the barrier. Tunnelling, other conformers and a weakly bound molecule's free gliding are left out, so the spread isn't the whole error. These are single steps on an ideal face, and not rates of growth.", "celsius": [150, 250, 350]}, "surfaces": {"Cu(111)": {"is": "bare Cu(111)", "work_function_eV": {"r²SCAN+rVV10": 4.94}}, "chlorinated HfO₂": {"is": "chlorinated monoclinic HfO₂(-111), with 2.3 terminal Cl and 6.9 bridging Cl per nm²", "note": "Its Cl are crowded, as close as about 3 Å, so taking one off also releases strain.", "slab's_band_edges_from_the_vacuum_eV": {"r²SCAN+rVV10": {"highest_filled": -7.85, "lowest_empty": -4.2}, "HSE06-D3(BJ)": {"highest_filled": -8.45, "lowest_empty": -3.81}}}}, "precursor_on_the_clean_surfaces": {"Cu(111)": {"cell": "1.48 nm², 108 atoms before the gas, 3×3 k-points and 540 eV", "whole_molecule": {"held_by": "no bond or hydrogen bond, going by distances", "shortest_distances_Å": {"its H to the face's Cu": 1.98}, "bader_charge_of_the_bound_molecule_e": 0.03, "binding_energy_eV": {"r²SCAN+rVV10": -1.19, "rev-vdW-DF2": -0.87, "optB88-vdW": -1.08, "spread": "0.32 eV (27%)"}, "vibrations": "calculated", "desorption": {"log10_prefactor_per_second_at_250_C": 18.1, "log10_rate_constant_per_second": {"r²SCAN+rVV10": [4.6, 7.2, 9.0], "rev-vdW-DF2": [8.3, 10.2, 11.5], "optB88-vdW": [5.9, 8.3, 9.8], "spread": [3.7, 3.0, 2.5]}}}, "fastest_reaction_by_r²SCAN+rVV10_at_250_C": {"equation": "Hf(MeCp)₂Me(OMe) → C₁₄H₁₉HfO* + H*, by C–H scission", "doubts": ["Some of these results are doubtful; see the notes after them."], "sort": "scission of one of its C–H bonds", "lengths_at_its_top_Å": {"C–H, parting": 1.7}, "bader_charge_of_the_gas's_atoms_at_its_end_e": -0.62, "barrier_eV": {"r²SCAN+rVV10": 1.13, "rev-vdW-DF2": 1.34, "optB88-vdW": 1.42, "spread": "0.29 eV (26%)"}, "reaction_energy_eV": {"r²SCAN+rVV10": -1.23, "rev-vdW-DF2": -0.53, "optB88-vdW": -0.6, "spread": "0.70 eV (57%)"}, "vibrations": "calculated", "log10_prefactor_per_second_at_250_C": 10.9, "notes_on_the_results": {"doubts": ["By r²SCAN+rVV10 at 250 °C its H could return within a second, so its rate holds only if that H is carried off.", "Its reaction energy is that of a lower form of the product, to which no way was calculated."]}}, "log10_rate_of_the_fastest_reaction_per_site_per_second": {"r²SCAN+rVV10": [-1.3, -1.9, -2.1], "rev-vdW-DF2": [-7.6, -6.8, -6.2], "optB88-vdW": [-6.1, -5.6, -5.2], "spread": [6.3, 4.9, 4.1]}, "other_reactions": [{"equation": "Hf(MeCp)₂Me(OMe) → Hf(MeCp)₂(OMe)* + Me*", "doubts": ["Some of these results are doubtful; see the notes after them."], "r²SCAN+rVV10": {"reaction_energy_eV": -1.2}, "notes_on_the_results": {"doubts": ["Its top is a constrained structure, and no saddle.", "At 250 °C its product mostly falls back."]}}]}, "chlorinated HfO₂": {"cell": "1.31 nm², 120 atoms before the gas, 1×1 k-points and 540 eV", "whole_molecule": {"held_by": "no bond or hydrogen bond, going by distances", "shortest_distances_Å": {"its H to the face's Cl": 2.79}, "bader_charge_of_the_bound_molecule_e": 0.02, "binding_energy_eV": {"r²SCAN+rVV10": -0.76, "rev-vdW-DF2": -0.67, "optB88-vdW": -0.95, "HSE06-D3(BJ)": -0.96, "ωB97M-V": -0.89, "spread": "0.29 eV (38%)"}, "vibrations": "calculated", "desorption": {"log10_prefactor_per_second_at_250_C": 18.7, "log10_rate_constant_per_second": {"r²SCAN+rVV10": [11.0, 12.5, "at once"], "rev-vdW-DF2": [12.0, "at once", "at once"], "optB88-vdW": [8.7, 10.6, 11.9], "HSE06-D3(BJ)": [8.6, 10.6, 11.8], "ωB97M-V": [9.4, 11.2, 12.4], "spread": [3.4, null, null]}}}, "fastest_reaction_by_r²SCAN+rVV10_at_250_C": {"equation": "Cl* + Hf(MeCp)₂Me(OMe) → Me* + Hf(MeCp)₂Cl(OMe)", "sort": "a swap of its Me for the face's Cl", "lengths_at_its_top_Å": {"Hf–C, parting": 2.71, "Hf–Cl, forming": 3.09, "C–Hf, forming": 2.36}, "barrier_eV": {"r²SCAN+rVV10": 1.71, "rev-vdW-DF2": 1.72, "optB88-vdW": 1.72, "HSE06-D3(BJ)": 1.66, "ωB97M-V": 1.63, "spread": "0.09 eV (5%)"}, "reaction_energy_with_the_by_product_in_the_gas_eV": {"r²SCAN+rVV10": 0.12, "rev-vdW-DF2": 0.12, "optB88-vdW": 0.11, "HSE06-D3(BJ)": 0.13, "ωB97M-V": 0.11, "spread": "0.02 eV (17%)"}, "desorption_barrier_of_the_by_product_eV": {"r²SCAN+rVV10": 0.67, "rev-vdW-DF2": 0.58, "optB88-vdW": 0.83, "HSE06-D3(BJ)": 0.86, "ωB97M-V": 0.8, "spread": "0.28 eV (42%)"}, "vibrations": "calculated", "log10_prefactor_per_second_at_250_C": 10.7}, "log10_rate_of_the_fastest_reaction_per_site_per_second": {"r²SCAN+rVV10": [-17.0, -14.5, -12.8], "rev-vdW-DF2": [-18.1, -15.5, -13.6], "optB88-vdW": [-14.8, -12.8, -11.4], "HSE06-D3(BJ)": [-14.0, -12.1, -10.8], "ωB97M-V": [-14.5, -12.5, -11.1], "spread": [4.1, 3.4, 2.8]}, "other_reactions": [{"equation": "Cl* + Hf(MeCp)₂Me(OMe) → OMe* + Hf(MeCp)₂MeCl", "r²SCAN+rVV10": {"reaction_energy_with_the_by_product_in_the_gas_eV": -0.36}}]}}, "comparison": {"about": "These are calculated steps on ideal slabs, and no forecast of whether or where a film grows, even where the methods agree. A rule that we built on such steps called 22 of 50 published cases of selective deposition rightly (44%), where always saying “no selectivity” gets 25. What follows comes from the same states as the rates above. The precursor's uptake is how often an empty site gains it for at least a second. Where the bound molecule stays that long, every collision is assumed to count, less any that a calculated saddle before that state turns back. Otherwise it's the collisions times the chance of its likeliest reaction that leaves its central atom there. It has a range where a product can fall back or carry that atom off, or where the whole molecule, if it ignored its neighbours, would fill most sites but leaves within a second, as the further step that uses that state up takes a second or no time. Where r²SCAN+rVV10 has a by-product leave within that second, its calculated exit is the further step, and gives no range.", "at_250_C": "By r²SCAN+rVV10, on Cu(111) the precursor is taken up by reacting (Hf(MeCp)₂Me(OMe) → C₁₄H₁₉HfO* + H*, by C–H scission), at about 10^-2 s⁻¹, or at very roughly 10^3 s⁻¹ if the product of another path (Hf(MeCp)₂Me(OMe) → Hf(MeCp)₂(OMe)* + Me*), which can fall back, is used up at once. On Cu(111) that holds only if the H that it loses doesn't return. On chlorinated HfO₂ the precursor soon desorbs, and has no reaction, as far as our few DFT runs show, that leaves its central atom there."}, "run_times": {"about": "Measured hours of all the calculations that this pair draws on, most of which other records share. A card is a GPU.", "programs": ["dft", "dft", "PET-MAD-S 1.6.0", "dft-python", "simple-dftd3 1.7"], "r²SCAN+rVV10": {"core_hours": 1967.21}, "rev-vdW-DF2": {"core_hours": 78.93}, "optB88-vdW": {"core_hours": 64.26}, "HSE06-D3(BJ)": {"core_hours": 60.28}, "ωB97M-V": {"core_hours": 342.32, "card_hours": 0.01}, "searches, and other runs": {"core_hours": 268.38, "card_hours": 0.07}}}